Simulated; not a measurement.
{"formula": "TaN", "space_group": "P-6m2", "property": "dilute substitutional solute", "of": {"solute": "F", "on_the_site_of": "N"}, "method": {"name": "r²SCAN supercell, relaxed in a fixed cell and corrected for its strain", "program": "dft", "known_error": "In pure non-magnetic metals, plain r²SCAN missed 22 measured heats of solution by 0.13 eV on average and up to 0.5, 32 changes of volume by 0.6 Å³ and up to 3.8, with transition metals' the worst, and 18 bindings with a vacancy by 0.07 eV and up to 0.2, and all three heats at saturation were 0.3 to 0.7 eV too high; no compound was checked."}, "notes": ["One atom of F took the place of one of N in a supercell of 64 atoms that repeats every 9.7 Å, and the atoms were relaxed in the fixed cell.", "No site between the atoms was calculated. Each relaxation kept its starting symmetry, so a lower form with less would have been missed. Zero-point motion and the entropy of vibrations are left out.", "The values leave out spin–orbit coupling.", "The remaining notes are on the crystal's structure and ground state.", "A real form can lie above another if it is made at high pressure or temperature. DFT can also misrank two forms, as r²SCAN puts rutile above anatase, and hcp Co above bcc."], "caution": "Some of these results are doubtful; see the notes after them.", "structure": {"cell": {"a": 2.936, "c": 2.885}, "sites": [["Ta", "1a", 0, 0, 0], ["N", "1d", "1/3", "2/3", 0.5]], "relaxed_in": "r²SCAN", "starting_structure": "a measured one from the Crystallography Open Database"}, "values": {"heat_of_solution_from_its_element_eV": null, "heat_of_solution_at_saturation_eV": null, "change_of_volume_Å3_per_solute_atom": null, "strongest_binding_with_a_neighbouring_vacancy_eV": null}, "ground_state": {"method": "r²SCAN", "program": "dft", "energy_above_hull_meV_per_atom": 22, "magnetic_order": "none"}, "notes_on_the_results": {"notes": ["With the F on N, a check fails. The electrons or holes that it frees crowd the bands of so small a supercell, which can make its energy far too high. So the numbers below are only as calculated, and none counts as a value.", "Its heat of solution on N is 0.75 eV, counted from F₂ molecules. That is for the growth of the host that favours the solute most, with a chemical potential, counted from the element at 0 K, of −2.24 eV for N, in equilibrium with solid Ta₂N from the Materials Project. At saturation the heat on N is 4.83 eV, with chemical potentials, counted from the elements at 0 K, of −4.08 eV for F and −2.24 eV for N, in equilibrium with solid Ta₂N from the Materials Project and solid TaF₅ from the Materials Project. The higher that is, the less dissolves there. The other elements' sites weren't calculated, and may be cheaper.", "Relaxing moves the nearest atoms: 6 Ta by 0.07 Å outwards on average. By the cell's stress and the host's bulk modulus, each atom of F would swell the crystal by 3.5 Å³, or 33% of a mean atom's volume. For the fixed cell's strain, 0.01 eV has been taken off its energy there. No moment was put on the solute.", "Its binding energy with a vacancy of Ta at 2.23 Å is 2.50 eV, so they attract. There the F, which is on N, moves 0.04 Å towards the empty site. With other neighbours it is 0.47 eV for N at 2.88 Å and 0.37 eV for N at 2.94 Å. Each is counted from the solute and the vacancy in cells of their own, with every cell corrected for its strain. A lone vacancy takes 3.02 eV on N and 3.26 eV on Ta, in the growth for which the heat of solution is given.", "The remaining notes are on the crystal's structure and ground state.", "The crystal lies 22 meV per atom above another structure of this formula, a measured one (COD 2106407) in space group P-62m."]}, "run_times": {"this_property": ["Choice of a supercell: 3 s on 16 vCPUs (Intel Xeon).", "r²SCAN single point, 3 runs (2 atoms, 6,912 k-points): 11 to 13 s each on 4 vCPUs (Intel Xeon), summing to 36 s.", "r²SCAN single point, 11 runs: from 62 s (63 atoms, 3×3×3 k-mesh, spin-polarised) to 7.0 min (63 atoms, 6×6×6 k-mesh, spin-polarised) on 16 vCPUs (AMD EPYC), summing to 29 min.", "r²SCAN single point (63 atoms, 6×6×6 k-mesh, spin-polarised): 6.2 min on 32 vCPUs (AMD EPYC).", "r²SCAN relaxation in a fixed cell, 15 runs (3×3×3 k-mesh): from 36 s (64 atoms, 4 steps) to 2.0 min (63 atoms, spin-polarised, 4 steps) on 16 vCPUs (AMD EPYC), summing to 17 min.", "Together these used 16 vCPU-hours.", "Its runs, timed or not, include those on the perfect crystal, but not any shared ones behind its elements' energies and its competing phases."]}}